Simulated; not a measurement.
{"formula": "LiAc3Co2O9", "space_group": "P-3m1", "property": "magnetic ordering temperature, exchange couplings and magnons", "method": {"name": "r²SCAN+U (U = 2.3 eV on Co) fit to collinear orders' energies, with a classical Monte Carlo", "program": "The DFT code and UppASD 6.0.2", "known_error": "On oxides and fluorides with a U it was mostly too low, and came within a quarter of the measured ordering temperature for 7 of 9 in our first test but only 1 of 11 in a second, where it gave 0.1 to 2 times the measured one, and it was far too high for a ferromagnetic iodide."}, "notes": ["The couplings are from the energies of collinear orders, with the relaxed crystal held. 13 runs were made, in cells of up to 30 atoms. The k-meshes have 32 to 72 points.", "The Curie–Weiss temperature is much rougher than an ordering temperature, and can have the wrong sign where couplings compete.", "With the same couplings, quantum spins S would have mean-field and Curie–Weiss temperatures (S + 1)/S times as large as these classical ones.", "With a U the couplings and magnons may still be too strong. Classical spins order too low, which can hide that in the temperature.", "The values leave out spin–orbit coupling.", "The remaining notes are on the crystal's structure and ground state.", "In our tests on oxides, the gap in r²SCAN with a U missed measured ones by 0.5 eV on average, and was about as often too wide as too narrow.", "With spin–orbit coupling a gap in r²SCAN+U is usually too narrow, so it needn't be nearer the real one than the gap without.", "r²SCAN+U can choose the wrong magnetic order, or give one to a crystal that really has none."], "caution": "Some of these results are doubtful; see the notes after them.", "structure": {"cell": {"a": 5.49, "c": 6.745}, "sites": [["Li", "1a", 0, 0, 0], ["Co", "2d", "1/3", "2/3", 0.3296], ["Ac", "1b", 0, 0, 0.5], ["Ac", "2d", "1/3", "2/3", 0.8367], ["O", "3f", 0.5, 0, 0.5], ["O", "6i", 0.175, 0.825, 0.1768]], "relaxed_in": "r²SCAN+U (U = 2.3 eV on Co)", "starting_structure": "a calculated one from the Alexandria database"}, "values": {"neel_temperature_K": null}, "ground_state": {"method": "r²SCAN+U", "program": "dft", "energy_above_hull_meV_per_atom": 0, "magnetic_order": "antiferromagnetic"}, "notes_on_the_results": {"notes": ["The fit is too poor for any of the figures below to be given as a value. Such a misfit comes from couplings of more than two spins, from orbitals that are filled differently in different orders, or from longer couplings than could be fitted.", "They are fitted to E = −Σ J e·e over pairs of unit vectors, so a positive J favours parallel spins. There are 6 couplings, out to 7.7 Å, which take in those of longer bonds. Of the couplings, 2 are too small to tell from none, and taken as none. The fit misses the energies by 0.14 meV per spin, where those energies span 2.2 meV per spin. The spins are Co 1.0 μB, by the orders' net moments.", "The chief couplings in meV, each with the first atom's number of such neighbours and how their spins lie: Co–Co +0.12 (3 at 3.92 Å, 33% opposed), −0.16 (3 at 5.46 Å, 67% opposed), −0.32 (6 at 5.49 Å, 67% opposed), −0.14 (3 at 6.74 Å, opposed).", "All of one atom's couplings add up to: Co +1.35 meV. In such a sum each counts as positive where it favours this order. In the model, parallel spins lie 1.9 meV per spin above this order, with the structure held.", "In the model this order is stable against every small turn, so no spiral, canting or other order lies lower.", "In a classical Monte Carlo (UppASD) it orders at 2.6 K, against 5.2 K in mean field. Couplings that oppose this order cancel 41% of those that favour it. The Monte Carlo's figure is sensitive to errors in that share. The Curie–Weiss temperature is −9.5 K for these classical spins.", "Magnons, by UppASD's linear spin-wave theory without anisotropy: their band is 4.7 meV wide, and long waves travel at 2.4 km/s in the fastest direction and 0.75 in the slowest.", "The remaining notes are on the crystal's structure and ground state.", "The ground state's band edges weren't searched for again with spin–orbit coupling, so its gap with that may be too wide."]}, "run_times": {"this_property": ["r²SCAN+U single point, 7 runs (30 atoms, spin-polarised): from 36 s (36 k-points) to 3.5 min (32 k-points) on 16 vCPUs (Intel Xeon), summing to 8.8 min.", "r²SCAN+U single point, 6 runs (spin-polarised): from 2.5 min (15 atoms, 72 k-points) to 8.2 min (30 atoms, 36 k-points) on 4 vCPUs (Intel Xeon), summing to 25 min.", "UppASD, classical Heisenberg Monte Carlo temperature scan with the model's ground state and spin waves (4 spins and 30 couplings per cell, supercells of some thousands of spins): 17 s on 16 vCPUs (Intel Xeon).", "Together these used 4.1 vCPU-hours."]}}